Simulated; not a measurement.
{"formula": "MnSe2", "space_group": "R-3m", "property": "band gap", "method": {"name": "HSE06, without phonons or spin–orbit coupling", "program": "dft", "known_error": "In our tests HSE06 and r²SCAN disagreed on which magnets are half-metals, as on Co₂MnSi and Co₂FeSi, and we have no test of one spin's gap against measurement."}, "notes": ["HSE06 exaggerates a metal's splitting of the spins, and can make a half-metal of one that really has no such gap, or no moments.", "The calculation keeps the crystal's symmetry, so it could miss a gap that needs orbitals or charges to order, or atoms to pair.", "The remaining notes are on the crystal's structure and ground state.", "Without a U, r²SCAN+rVV10 can turn an insulating sulfide or selenide with moments into a metal, as r²SCAN did GaV₄S₈ in our tests, though most such metals had no gap in HSE06 either.", "r²SCAN+rVV10 can give a metal moments that are too large, or that the real one lacks, and can choose the wrong order.", "r²SCAN's large moments on Mn made several metals' volumes over 5% too large in our tests."], "structure": {"cell": {"a": 3.542, "c": 17.813}, "sites": [["Mn", "3a", 0, 0, 0], ["Se", "6c", 0, 0, 0.2546]], "relaxed_in": "r²SCAN+rVV10", "starting_structure": "a calculated one from the Open Quantum Materials Database"}, "values": {"band_gap_eV": 0.0, "gap_of_one_spin_eV": 1.48}, "ground_state": {"method": "r²SCAN+rVV10", "program": "dft", "energy_above_hull_meV_per_atom": 6, "band_gap_eV": 0.0, "magnetic_order": "ferromagnetic"}, "notes_on_the_results": {"notes": ["It is a half-metal in HSE06: the minority spin has a gap of 1.48 eV, with the Fermi level about 0.4 eV above the gap's lower edge.", "In r²SCAN+rVV10 it isn't a half-metal.", "The remaining notes are on the crystal's structure and ground state.", "The crystal's relaxation began in space group C2/m with 3 atoms in the primitive cell, and ended within 0.03 Å of the higher symmetry of space group R-3m.", "The crystal lies 6 meV per atom above another structure of this formula, one built by analogy with a form of VSe₂, in space group P-3m1."]}, "run_times": {"this_property": ["HSE06 single point with band energies, 2 runs (3 atoms, 256 k-points, bands at 6 k-points, spin-polarised): 22 s each on 16 vCPUs (AMD EPYC).", "PBEsol+U single point, 6 runs (3 atoms, 32 k-points, spin-polarised): 4 to 5 s each on 4 vCPUs (AMD EPYC), summing to 27 s.", "PBEsol+U search for the lowest filling of the orbitals (3 atoms, 32 k-points, spin-polarised, light settings): 2 s on 4 vCPUs (AMD EPYC).", "Together these used 14 vCPU-minutes."]}}